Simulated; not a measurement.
{"material": "NbIr₃ on InAlAs₂(001)", "family": "metallic compounds on III–V and II–VI semiconductors", "design": {"semiconductor": "InAlAs2", "face": "(001)", "contact": "NbIr3"}, "name": "NbIr₃ on InAlAs₂(001)", "semiconductor": "InAlAs2", "semiconductor_face": "(001)", "contact": "NbIr3", "contact_structure": "relaxed from COD 1538111", "contact_space_group": "Pm-3m", "spin": "none, so any magnetic order is left out", "terminating_element": null, "segregated_element": null, "method": "Periodic cells of alternating semiconductor and contact, each with two interfaces and its own orientation of the contact, which takes the strain. The learned potential PET-MAD chose each cell's endings and arrangement. Our DFT code then relaxed all but the semiconductor's middle in r²SCAN (PAW, 480 eV). A barrier joins r²SCAN's Fermi level to the bulk's HSE06 band edges through the electrostatic potential in that middle, with spin–orbit coupling in the valence edge. It and the interface energy are means of the cell's two interfaces. The interface energy is against the bulk semiconductor and the strained contact, whose strain energy is the learned potential's, at the chemical potentials given, and against the pure element for any added atoms. A relaxation has settled once its forces are under 0.12 eV/Å and the next step promises under 0.03 eV, or once they are under 0.35 eV/Å and two steps have gained under 0.03 eV.", "check_against_measurements": {"summary": "This method failed its comparison with measurements on such contacts. Against 47 published barriers of cleanly laid contacts on III–V crystals, nearly all pure metals and two on an antimony-covered face, it was 0.30 eV off (root mean square), and 0.19 eV too low on average. The difference between two contacts on one crystal was 0.22 eV off, which is worse than the 0.17 eV of predicting none, though the difference between two semiconductors under one metal did beat that. These compounds, the ordered alloys and interface energies are unchecked. So these values are this method's, and aren't known to be a real contact's.", "properties": {}}, "notes": ["arsenic's chemical potential is against its layers as r²SCAN relaxed them, which lie much further apart than in grey arsenic", "every interface is clean and at 0 K; the search lets the outer 3 to 4 Å of each crystal mix, which for a reactive metal can take up most or all of the contact, as that may be only 11 Å thick", "the search is short and can miss the lowest arrangement, and the barriers have no image lowering or band bending", "the k-mesh is shifted to leave out the zone's centre, so states at a band's very edge aren't sampled; a negative barrier means that the Fermi level lies in the band, and its size is rough", "VASP supplied the band edges' small steps from the k-mesh to the true extrema, and the spin–orbit shift", "InAlAs₂ is an ordered crystal, which stands for the alloy with equal parts"], "electron_barrier_eV": 0.64, "hole_barrier_eV": 0.72, "hse06_band_gap_eV": 1.36, "interface_energy_J_per_m2": 1.23, "values_are": "means over the cells", "cells_without_a_result": 0, "barrier_standard_error_eV": 0.13, "barrier_standard_error_is": "from the difference between a cell's two interfaces", "chemical_potentials_against_the_elements_eV": {"In": -0.66, "Al": -0.66, "As": -0.33, "Nb": -1.35, "Ir": -0.45}, "cells": [{"contact_face": "(110)", "contact_strains_percent": [1.1, -4.7], "area_angstrom2": 103.6, "formula": "Al32As48In24Ir71Nb20", "electron_barrier_eV": 0.66, "hole_barrier_eV": 0.7, "interface_energy_J_per_m2": 1.41, "rough_electron_barriers_at_the_semiconductors_upper_and_lower_faces_from_the_field_in_its_middle_eV": [0.4, 0.92], "depth_of_the_deepest_atom_whose_bonding_differs_from_the_bulks_angstrom": 4.5, "k_mesh": [4, 2, 1], "largest_force_eV_per_angstrom": 0.116, "relaxation_settled": true, "thickest_mixed_layer_angstrom": 0.5, "contact_atoms": 91, "contact_atoms_over_3.6_angstrom_from_the_semiconductors": 52, "structure_from_the_learned_potential": {"lattice_angstrom": [[4.156, 8.311, 0.0], [-8.311, 8.311, 0.0], [-0.388, 4.711, 37.243]], "species": ["Ir", "Ir", "Ir", "Ir", "Ir", "Ir", "Ir", "Ir", "Ir", "Ir", "Nb", "Nb", "Ir", "Nb", "Ir", "Ir", "Ir", "Ir", "Nb", "Nb", "Ir", "Ir", "Ir", "Ir", "Ir", "Ir", "Ir", "Ir", "Ir", "Ir", "Al", "Al", "Al", "Al", "Al", "Al", "Al", "As", "As", "As", "As", "As", "As", "In", "In", "In", "In", "In", "In", "As", "As", "As", "As", "As", "As", "Al", "Al", "Al", "Al", "Al", "Al", "As", "As", "As", "As", "As", "As", "In", "In", "In", "In", "In", "In", "As", "As", "As", "As", "As", "As", "Al", "Al", "Al", "Al", "Al", "Al", "As", "As", "As", "As", "As", "As", "In", "In", "In", "In", "In", "In", "As", "As", "As", "As", "As", "As", "Al", "Al", "Al", "Al", "Al", "Al", "As", "As", "As", "As", "As", "As", "In", "In", "In", "In", "In", "In", "As", "As", "As", "As", "As", "Al", "Ir", "Al", "As", "Al", "Al", "Al", "Al", "Al", "Ir", "Ir", "Ir", "Ir", "Ir", "Ir", "Ir", "Ir", "Ir", "Ir", "Nb", "Nb", "Ir", "Nb", "Ir", "Ir", "Ir", "Ir", "Nb", "Nb", "Ir", "Ir", "Ir", "Ir", "Ir", "Ir", "Ir", "Ir", "Ir", "Ir", "Nb", "Nb", "Nb", "Nb", "Nb", "Ir", "Ir", "Ir", "Ir", "Ir", "Ir", "Ir", "Ir", "Ir", "Ir", "Ir", "Ir", "Ir", "Ir", "Ir", "Nb", "Nb", "Nb", "Nb", "Nb", "Ir", "Ir", "Ir", "Ir", "Ir"], "cartesian_positions_angstrom": [[-3.488, 7.33, -15.779], [-0.983, 2.319, -15.772], [1.086, 6.514, -15.769], [-2.66, 13.985, -15.759], [-2.257, 4.848, -15.767], [-4.722, 9.835, -15.752], [-3.912, 16.452, -15.733], [-5.98, 12.307, -15.74], [-0.156, 8.998, -15.73], [-1.414, 11.499, -15.709], [0.004, 4.443, -14.437], [-2.431, 9.408, -14.419], [-4.526, 5.281, -14.417], [0.897, 11.075, -14.395], [-6.987, 10.203, -14.405], [-1.229, 6.923, -14.394], [2.127, 8.581, -14.375], [-3.704, 11.915, -14.364], [-5.723, 7.775, -14.3], [-4.997, 14.366, -14.274], [0.977, 6.463, -13.002], [-2.653, 14.007, -12.989], [-3.472, 7.361, -12.939], [-3.923, 16.47, -12.938], [-0.909, 2.377, -12.93], [-2.264, 4.819, -12.918], [-6.126, 12.266, -12.894], [-4.659, 9.851, -12.878], [-0.172, 8.955, -12.85], [-1.373, 11.548, -12.839], [-4.528, 5.394, -11.798], [-3.899, 12.14, -11.772], [-6.94, 10.04, -11.733], [2.253, 8.615, -11.738], [0.906, 11.018, -11.657], [-2.267, 9.464, -11.619], [-0.03, 4.469, -11.607], [-3.579, 15.068, -11.039], [0.131, 7.397, -10.918], [-4.413, 8.406, -10.871], [-6.103, 12.587, -10.345], [-2.198, 4.679, -10.314], [-1.922, 11.934, -10.286], [2.064, 10.253, -9.042], [2.187, 6.656, -8.976], [-6.273, 10.235, -8.954], [-6.135, 6.257, -8.893], [-1.964, 6.842, -8.722], [-2.073, 9.782, -8.64], [0.076, 10.367, -7.231], [-4.105, 6.252, -7.237], [-4.226, 10.367, -7.261], [-4.109, 14.56, -7.261], [-0.043, 2.074, -7.312], [0.133, 6.249, -7.233], [0.0, 12.467, -5.901], [-4.156, 8.311, -5.901], [-4.156, 12.467, -5.901], [0.0, 0.0, -5.901], [0.0, 4.156, -5.901], [0.0, 8.311, -5.901], [-2.078, 12.467, -4.554], [-6.233, 8.311, -4.554], [-6.233, 12.467, -4.554], [2.078, 8.311, -4.554], [-2.078, 4.156, -4.554], [-2.078, 8.311, -4.554], [-2.078, 10.389, -2.951], [-6.233, 6.233, -2.951], [-6.233, 10.389, -2.951], [2.078, 6.233, -2.951], [2.078, 10.389, -2.951], [-2.078, 6.233, -2.951], [0.0, 10.389, -1.348], [-4.156, 6.233, -1.348], [-4.156, 10.389, -1.348], [-4.156, 14.545, -1.348], [0.0, 2.078, -1.348], [0.0, 6.233, -1.348], [0.0, 12.467, 0.0], [-4.156, 8.311, 0.0], [-4.156, 12.467, 0.0], [0.0, 0.0, 0.0], [0.0, 4.156, 0.0], [0.0, 8.311, 0.0], [-2.078, 12.467, 1.348], [-6.233, 8.311, 1.348], [-6.233, 12.467, 1.348], [2.078, 8.311, 1.348], [-2.078, 4.156, 1.348], [-2.078, 8.311, 1.348], [-2.078, 10.389, 2.951], [-6.233, 6.233, 2.951], [-6.233, 10.389, 2.951], [2.078, 6.233, 2.951], [2.078, 10.389, 2.951], [-2.078, 6.233, 2.951], [0.0, 10.389, 4.554], [-4.156, 6.233, 4.554], [-4.156, 10.389, 4.554], [-4.156, 14.545, 4.554], [0.0, 2.078, 4.554], [0.0, 6.233, 4.554], [0.0, 12.467, 5.901], [-4.156, 8.311, 5.901], [-4.156, 12.467, 5.901], [0.0, 0.0, 5.901], [0.0, 4.156, 5.901], [0.0, 8.311, 5.901], [-2.077, 12.43, 7.224], [-6.234, 8.33, 7.267], [-6.243, 12.4, 7.375], [2.07, 8.379, 7.281], [-2.033, 3.933, 7.248], [-2.104, 8.372, 7.249], [-2.257, 6.107, 8.592], [-2.311, 14.501, 8.779], [-1.131, 1.945, 8.986], [-1.471, 10.448, 8.873], [-6.139, 10.308, 9.062], [1.815, 6.291, 8.842], [-0.687, 7.294, 10.358], [-4.352, 5.849, 10.392], [0.784, 11.031, 10.464], [-4.403, 15.118, 10.522], [-2.965, 10.983, 11.054], [-7.358, 8.817, 11.284], [-5.098, 10.006, 11.533], [-2.34, 4.93, 11.759], [2.07, 3.986, 11.884], [-3.856, 7.79, 11.826], [1.028, 6.515, 11.87], [-1.117, 2.311, 11.985], [-0.381, 9.267, 11.953], [-2.682, 13.932, 12.006], [-1.397, 7.047, 12.892], [3.242, 6.227, 12.99], [-4.566, 5.483, 12.987], [-0.194, 4.516, 13.06], [0.769, 11.233, 13.046], [-2.627, 9.591, 13.028], [-3.873, 12.034, 13.091], [1.896, 8.642, 13.132], [1.047, 2.059, 13.184], [-6.017, 7.894, 13.156], [-1.546, 11.682, 14.399], [0.013, -0.029, 14.492], [2.153, 4.164, 14.491], [-4.928, 9.936, 14.492], [-3.643, 7.5, 14.518], [-2.812, 14.106, 14.542], [-0.358, 9.138, 14.528], [-1.194, 2.464, 14.596], [-2.388, 4.987, 14.573], [0.884, 6.63, 14.59], [3.195, 6.209, 15.88], [-4.698, 5.405, 15.868], [0.675, 11.213, 15.882], [-2.625, 9.572, 15.869], [-1.386, 7.08, 15.888], [-3.881, 12.036, 15.879], [1.113, 2.083, 15.91], [-0.125, 4.548, 15.912], [-5.951, 7.877, 15.911], [1.92, 8.726, 15.939], [-2.831, 14.112, 17.291], [-1.186, 2.482, 17.318], [-3.674, 7.494, 17.276], [2.164, 4.144, 17.301], [-0.36, 9.149, 17.293], [-1.598, 11.641, 17.256], [0.075, -0.011, 17.279], [-2.422, 4.98, 17.281], [-4.915, 9.969, 17.286], [0.904, 6.629, 17.291], [3.195, 6.227, 18.69], [0.686, 11.216, 18.684], [-5.952, 7.888, 18.699], [-0.141, 4.558, 18.697], [-2.629, 9.559, 18.688], [-3.875, 12.046, 18.691], [1.936, 8.711, 18.701], [-4.703, 5.402, 18.685], [1.105, 2.072, 18.693], [-1.384, 7.058, 18.69], [0.072, 0.006, 20.1], [-2.415, 4.976, 20.096], [-4.934, 9.97, 20.087], [0.909, 6.623, 20.111], [-1.584, 11.639, 20.105], [-2.828, 14.128, 20.103], [-1.179, 2.477, 20.126], [-3.67, 7.474, 20.114], [2.142, 4.152, 20.118], [-0.342, 9.133, 20.095]]}, "structure_relaxed_in_r2scan": {"lattice_angstrom": [[4.156, 8.311, 0.0], [-8.311, 8.311, 0.0], [-0.389, 4.704, 37.246]], "species": ["Ir", "Ir", "Ir", "Ir", "Ir", "Ir", "Ir", "Ir", "Ir", "Ir", "Nb", "Nb", "Ir", "Nb", "Ir", "Ir", "Ir", "Ir", "Nb", "Nb", "Ir", "Ir", "Ir", "Ir", "Ir", "Ir", "Ir", "Ir", "Ir", "Ir", "Al", "Al", "Al", "Al", "Al", "Al", "Al", "As", "As", "As", "As", "As", "As", "In", "In", "In", "In", "In", "In", "As", "As", "As", "As", "As", "As", "Al", "Al", "Al", "Al", "Al", "Al", "As", "As", "As", "As", "As", "As", "In", "In", "In", "In", "In", "In", "As", "As", "As", "As", "As", "As", "Al", "Al", "Al", "Al", "Al", "Al", "As", "As", "As", "As", "As", "As", "In", "In", "In", "In", "In", "In", "As", "As", "As", "As", "As", "As", "Al", "Al", "Al", "Al", "Al", "Al", "As", "As", "As", "As", "As", "As", "In", "In", "In", "In", "In", "In", "As", "As", "As", "As", "As", "Al", "Ir", "Al", "As", "Al", "Al", "Al", "Al", "Al", "Ir", "Ir", "Ir", "Ir", "Ir", "Ir", "Ir", "Ir", "Ir", "Ir", "Nb", "Nb", "Ir", "Nb", "Ir", "Ir", "Ir", "Ir", "Nb", "Nb", "Ir", "Ir", "Ir", "Ir", "Ir", "Ir", "Ir", "Ir", "Ir", "Ir", "Nb", "Nb", "Nb", "Nb", "Nb", "Ir", "Ir", "Ir", "Ir", "Ir", "Ir", "Ir", "Ir", "Ir", "Ir", "Ir", "Ir", "Ir", "Ir", "Ir", "Nb", "Nb", "Nb", "Nb", "Nb", "Ir", "Ir", "Ir", "Ir", "Ir"], "cartesian_positions_angstrom": [[-3.491, 7.344, -15.776], [-0.994, 2.325, -15.78], [1.077, 6.508, -15.773], [-2.664, 13.988, -15.76], [-2.256, 4.848, -15.779], [-4.718, 9.842, -15.749], [-3.912, 16.456, -15.746], [-5.982, 12.312, -15.743], [-0.162, 9.003, -15.739], [-1.412, 11.504, -15.713], [-0.001, 4.439, -14.423], [-2.415, 9.424, -14.41], [-4.532, 5.29, -14.407], [0.904, 11.074, -14.392], [-6.986, 10.2, -14.398], [-1.24, 6.918, -14.398], [2.116, 8.573, -14.384], [-3.707, 11.92, -14.352], [-5.743, 7.77, -14.337], [-5.005, 14.364, -14.278], [0.98, 6.471, -13.008], [-2.646, 14.006, -12.971], [-3.473, 7.351, -12.944], [-3.925, 16.461, -12.935], [-0.909, 2.364, -12.936], [-2.255, 4.817, -12.922], [-6.132, 12.282, -12.896], [-4.654, 9.848, -12.877], [-0.17, 8.947, -12.845], [-1.345, 11.546, -12.846], [-4.523, 5.389, -11.791], [-3.9, 12.124, -11.756], [-6.933, 10.012, -11.729], [2.25, 8.616, -11.716], [0.938, 10.987, -11.646], [-2.251, 9.483, -11.59], [-0.016, 4.457, -11.582], [-3.6, 15.07, -11.04], [0.105, 7.382, -10.924], [-4.408, 8.367, -10.906], [-6.025, 12.63, -10.336], [-2.162, 4.644, -10.303], [-1.915, 11.986, -10.283], [2.078, 10.146, -9.042], [2.154, 6.671, -8.956], [-6.3, 10.269, -8.956], [-6.16, 6.271, -8.867], [-1.967, 6.841, -8.744], [-2.076, 9.775, -8.67], [0.07, 10.368, -7.246], [-4.099, 6.252, -7.238], [-4.227, 10.368, -7.266], [-4.122, 14.562, -7.251], [-0.053, 2.075, -7.295], [0.117, 6.248, -7.228], [0.0, 12.467, -5.901], [-4.156, 8.311, -5.901], [-4.156, 12.467, -5.901], [0.0, 0.0, -5.901], [0.0, 4.156, -5.901], [0.0, 8.311, -5.901], [-2.078, 12.467, -4.554], [-6.233, 8.311, -4.554], [-6.233, 12.467, -4.554], [2.078, 8.311, -4.554], [-2.078, 4.156, -4.554], [-2.078, 8.311, -4.554], [-2.078, 10.389, -2.951], [-6.233, 6.233, -2.951], [-6.233, 10.389, -2.951], [2.078, 6.233, -2.951], [2.078, 10.389, -2.951], [-2.078, 6.233, -2.951], [0.0, 10.389, -1.348], [-4.156, 6.233, -1.348], [-4.156, 10.389, -1.348], [-4.156, 14.545, -1.348], [0.0, 2.078, -1.348], [0.0, 6.233, -1.348], [0.0, 12.467, 0.0], [-4.156, 8.311, 0.0], [-4.156, 12.467, 0.0], [0.0, 0.0, 0.0], [0.0, 4.156, 0.0], [0.0, 8.311, 0.0], [-2.078, 12.467, 1.348], [-6.233, 8.311, 1.348], [-6.233, 12.467, 1.348], [2.078, 8.311, 1.348], [-2.078, 4.156, 1.348], [-2.078, 8.311, 1.348], [-2.078, 10.389, 2.951], [-6.233, 6.233, 2.951], [-6.233, 10.389, 2.951], [2.078, 6.233, 2.951], [2.078, 10.389, 2.951], [-2.078, 6.233, 2.951], [0.0, 10.389, 4.554], [-4.156, 6.233, 4.554], [-4.156, 10.389, 4.554], [-4.156, 14.545, 4.554], [0.0, 2.078, 4.554], [0.0, 6.233, 4.554], [0.0, 12.467, 5.901], [-4.156, 8.311, 5.901], [-4.156, 12.467, 5.901], [0.0, 0.0, 5.901], [0.0, 4.156, 5.901], [0.0, 8.311, 5.901], [-2.078, 12.432, 7.226], [-6.229, 8.336, 7.249], [-6.242, 12.403, 7.35], [2.075, 8.42, 7.274], [-2.042, 3.942, 7.246], [-2.096, 8.378, 7.251], [-2.219, 6.12, 8.6], [-2.266, 14.517, 8.776], [-1.069, 1.98, 8.979], [-1.471, 10.45, 8.863], [-6.164, 10.314, 9.055], [1.898, 6.306, 8.801], [-0.622, 7.313, 10.329], [-4.297, 5.939, 10.375], [0.801, 10.931, 10.45], [-4.387, 15.111, 10.506], [-2.95, 10.987, 11.03], [-7.365, 8.819, 11.254], [-5.098, 10.022, 11.549], [-2.374, 4.88, 11.74], [2.084, 4.005, 11.94], [-3.874, 7.818, 11.846], [1.021, 6.51, 11.886], [-1.119, 2.341, 11.964], [-0.375, 9.235, 11.966], [-2.679, 13.948, 12.016], [-1.429, 7.006, 12.91], [3.238, 6.217, 12.986], [-4.58, 5.472, 13.013], [-0.204, 4.496, 13.017], [0.759, 11.24, 13.091], [-2.628, 9.603, 13.048], [-3.848, 12.016, 13.112], [1.911, 8.659, 13.134], [1.031, 2.015, 13.185], [-6.049, 7.885, 13.153], [-1.549, 11.676, 14.414], [0.013, -0.05, 14.51], [2.143, 4.154, 14.504], [-4.944, 9.937, 14.47], [-3.663, 7.523, 14.519], [-2.83, 14.107, 14.553], [-0.365, 9.134, 14.523], [-1.184, 2.451, 14.594], [-2.394, 4.983, 14.573], [0.875, 6.64, 14.59], [3.187, 6.201, 15.895], [-4.695, 5.403, 15.876], [0.678, 11.212, 15.887], [-2.63, 9.568, 15.891], [-1.39, 7.069, 15.888], [-3.88, 12.03, 15.904], [1.108, 2.073, 15.941], [-0.129, 4.554, 15.919], [-5.951, 7.886, 15.928], [1.92, 8.716, 15.944], [-2.834, 14.112, 17.28], [-1.186, 2.484, 17.305], [-3.672, 7.489, 17.266], [2.161, 4.135, 17.308], [-0.366, 9.136, 17.287], [-1.594, 11.635, 17.264], [0.064, -0.018, 17.292], [-2.428, 4.978, 17.279], [-4.92, 9.966, 17.308], [0.896, 6.63, 17.288], [3.191, 6.223, 18.705], [0.684, 11.208, 18.686], [-5.953, 7.881, 18.7], [-0.147, 4.554, 18.709], [-2.631, 9.556, 18.691], [-3.877, 12.05, 18.695], [1.936, 8.708, 18.698], [-4.711, 5.398, 18.69], [1.099, 2.074, 18.705], [-1.387, 7.047, 18.699], [0.07, -0.004, 20.119], [-2.426, 4.968, 20.112], [-4.933, 9.967, 20.098], [0.903, 6.63, 20.132], [-1.589, 11.629, 20.125], [-2.832, 14.126, 20.115], [-1.184, 2.471, 20.126], [-3.678, 7.472, 20.119], [2.144, 4.151, 20.112], [-0.342, 9.128, 20.099]]}}, {"contact_face": "(110)", "contact_strains_percent": [6.6, 0.5], "area_angstrom2": 69.1, "formula": "Al23As36In16Ir50Nb15", "electron_barrier_eV": 0.57, "hole_barrier_eV": 0.79, "interface_energy_J_per_m2": 1.18, "depth_of_the_deepest_atom_whose_bonding_differs_from_the_bulks_angstrom": 3.9, "k_mesh": [4, 2, 1], "largest_force_eV_per_angstrom": 0.101, "relaxation_settled": true, "thickest_mixed_layer_angstrom": 0.3, "contact_atoms": 65, "contact_atoms_over_3.6_angstrom_from_the_semiconductors": 40, "structure_from_the_learned_potential": {"lattice_angstrom": [[4.156, 4.156, 0.0], [-8.311, 8.311, 0.0], [-5.004, 3.206, 41.036]], "species": ["Ir", "Ir", "Ir", "Ir", "Ir", "Ir", "Nb", "Nb", "Ir", "Ir", "Ir", "Nb", "As", "Ir", "Ir", "Ir", "Ir", "Ir", "Al", "Al", "As", "Al", "Al", "As", "As", "Al", "As", "As", "As", "As", "In", "In", "In", "In", "As", "As", "As", "As", "Al", "Al", "Al", "Al", "As", "As", "As", "As", "In", "In", "In", "In", "As", "As", "As", "As", "Al", "Al", "Al", "Al", "As", "As", "As", "As", "In", "In", "In", "In", "As", "As", "As", "As", "Al", "Al", "Al", "Al", "As", "As", "As", "As", "In", "In", "In", "In", "As", "As", "As", "As", "Al", "Al", "Al", "Al", "Al", "Al", "Ir", "Ir", "Ir", "Ir", "Ir", "Ir", "Nb", "Ir", "Ir", "Ir", "Nb", "Nb", "Ir", "Ir", "Ir", "Ir", "Ir", "Ir", "Nb", "Nb", "Nb", "Ir", "Ir", "Ir", "Ir", "Ir", "Ir", "Ir", "Ir", "Ir", "Nb", "Nb", "Nb", "Ir", "Ir", "Ir", "Ir", "Ir", "Ir", "Ir", "Ir", "Ir", "Nb", "Nb", "Nb", "Ir", "Ir", "Ir"], "cartesian_positions_angstrom": [[-6.111, 10.019, -16.912], [-4.038, 12.071, -16.917], [-3.35, 7.243, -16.872], [-1.27, 9.28, -16.86], [-0.588, 4.475, -16.848], [1.43, 6.559, -16.846], [1.864, 4.17, -15.692], [-3.616, 9.685, -15.64], [-0.279, 1.988, -15.596], [-2.992, 4.868, -15.55], [-5.798, 7.587, -15.536], [-0.917, 6.891, -15.384], [-6.626, 9.571, -14.325], [-4.246, 11.927, -14.172], [-3.388, 7.353, -14.15], [-1.253, 9.423, -14.147], [1.578, 6.492, -14.127], [-0.467, 4.328, -14.127], [-3.057, 4.848, -13.081], [1.809, 4.143, -12.947], [-3.506, 9.826, -12.917], [-5.302, 7.294, -12.677], [-1.77, 7.809, -12.383], [-0.085, 6.014, -12.356], [-0.861, 2.694, -12.33], [0.117, 0.321, -11.814], [-6.13, 8.272, -10.559], [-3.026, 4.284, -10.487], [2.199, 4.129, -10.5], [-1.353, 8.354, -10.07], [1.994, 6.293, -9.01], [-6.203, 10.39, -8.92], [-2.084, 6.17, -8.791], [-6.242, 6.342, -8.788], [0.026, 6.191, -7.238], [-4.16, 6.272, -7.196], [-4.182, 10.383, -7.254], [-0.035, 2.088, -7.361], [0.0, 8.311, -5.901], [-4.156, 8.311, -5.901], [0.0, 0.0, -5.901], [0.0, 4.156, -5.901], [-2.078, 8.311, -4.554], [-6.233, 8.311, -4.554], [2.078, 4.156, -4.554], [-2.078, 4.156, -4.554], [-2.078, 6.233, -2.951], [-6.233, 6.233, -2.951], [2.078, 2.078, -2.951], [2.078, 6.233, -2.951], [0.0, 6.233, -1.348], [-4.156, 6.233, -1.348], [-4.156, 10.389, -1.348], [0.0, 2.078, -1.348], [0.0, 8.311, 0.0], [-4.156, 8.311, 0.0], [0.0, 0.0, 0.0], [0.0, 4.156, 0.0], [-2.078, 8.311, 1.348], [-6.233, 8.311, 1.348], [2.078, 4.156, 1.348], [-2.078, 4.156, 1.348], [-2.078, 6.233, 2.951], [-6.233, 6.233, 2.951], [2.078, 2.078, 2.951], [2.078, 6.233, 2.951], [0.0, 6.233, 4.554], [-4.156, 6.233, 4.554], [-4.156, 10.389, 4.554], [0.0, 2.078, 4.554], [0.0, 8.311, 5.901], [-4.156, 8.311, 5.901], [0.0, 0.0, 5.901], [0.0, 4.156, 5.901], [-2.069, 8.238, 7.246], [-6.248, 8.461, 7.183], [2.08, 4.258, 7.353], [-2.075, 4.001, 7.27], [-6.332, 6.312, 8.563], [-2.113, 6.09, 8.797], [-6.089, 10.457, 8.908], [1.734, 6.255, 9.185], [-4.348, 6.399, 10.16], [0.062, 1.738, 10.452], [-3.888, 10.264, 10.555], [-1.252, 5.574, 11.31], [0.488, 3.909, 11.535], [-3.264, 7.493, 12.034], [-5.915, 10.07, 12.088], [-3.826, 12.184, 12.12], [-1.003, 9.411, 12.148], [1.549, 6.519, 12.161], [-3.421, 9.732, 13.141], [-0.055, 2.062, 13.162], [-0.831, 7.1, 13.171], [-2.773, 4.927, 13.197], [2.132, 4.147, 13.253], [-5.596, 7.764, 13.268], [-0.364, 4.584, 14.541], [1.662, 6.628, 14.637], [-1.038, 9.459, 14.68], [-3.848, 12.14, 14.698], [-3.192, 7.28, 14.736], [-5.914, 10.108, 14.764], [-0.06, 2.149, 15.907], [-3.479, 9.74, 15.942], [-0.73, 6.976, 15.927], [-2.797, 4.885, 15.954], [2.023, 4.224, 15.966], [-5.58, 7.677, 15.996], [-1.062, 9.405, 17.353], [-3.866, 12.186, 17.344], [1.683, 6.624, 17.341], [-3.143, 7.33, 17.347], [-5.936, 10.108, 17.356], [-0.39, 4.557, 17.274], [-2.804, 4.896, 18.692], [-5.581, 7.677, 18.702], [-0.041, 2.141, 18.682], [-0.728, 6.977, 18.685], [-3.504, 9.756, 18.693], [2.033, 4.21, 18.704], [-3.153, 7.337, 20.05], [-5.928, 10.096, 20.095], [-0.379, 4.567, 20.035], [-1.085, 9.405, 20.061], [-3.854, 12.177, 20.064], [1.689, 6.634, 20.06], [-0.73, 6.982, 21.407], [-3.512, 9.765, 21.43], [2.043, 4.204, 21.424], [-2.803, 4.91, 21.413], [-5.59, 7.672, 21.436], [-0.042, 2.133, 21.416], [-1.095, 9.413, 22.794], [-3.82, 12.21, 22.768], [1.705, 6.624, 22.793], [-3.169, 7.332, 22.761], [-5.954, 10.085, 22.842], [-0.386, 4.544, 22.756]]}, "structure_relaxed_in_r2scan": {"lattice_angstrom": [[4.156, 4.156, 0.0], [-8.311, 8.311, 0.0], [-5.004, 3.238, 40.97]], "species": ["Ir", "Ir", "Ir", "Ir", "Ir", "Ir", "Nb", "Nb", "Ir", "Ir", "Ir", "Nb", "As", "Ir", "Ir", "Ir", "Ir", "Ir", "Al", "Al", "As", "Al", "Al", "As", "As", "Al", "As", "As", "As", "As", "In", "In", "In", "In", "As", "As", "As", "As", "Al", "Al", "Al", "Al", "As", "As", "As", "As", "In", "In", "In", "In", "As", "As", "As", "As", "Al", "Al", "Al", "Al", "As", "As", "As", "As", "In", "In", "In", "In", "As", "As", "As", "As", "Al", "Al", "Al", "Al", "As", "As", "As", "As", "In", "In", "In", "In", "As", "As", "As", "As", "Al", "Al", "Al", "Al", "Al", "Al", "Ir", "Ir", "Ir", "Ir", "Ir", "Ir", "Nb", "Ir", "Ir", "Ir", "Nb", "Nb", "Ir", "Ir", "Ir", "Ir", "Ir", "Ir", "Nb", "Nb", "Nb", "Ir", "Ir", "Ir", "Ir", "Ir", "Ir", "Ir", "Ir", "Ir", "Nb", "Nb", "Nb", "Ir", "Ir", "Ir", "Ir", "Ir", "Ir", "Ir", "Ir", "Ir", "Nb", "Nb", "Nb", "Ir", "Ir", "Ir"], "cartesian_positions_angstrom": [[-6.102, 9.972, -16.868], [-4.024, 12.032, -16.892], [-3.307, 7.23, -16.84], [-1.292, 9.227, -16.832], [-0.573, 4.45, -16.824], [1.438, 6.53, -16.809], [1.895, 4.187, -15.644], [-3.58, 9.638, -15.6], [-0.278, 1.94, -15.575], [-2.993, 4.826, -15.511], [-5.795, 7.537, -15.537], [-0.895, 6.84, -15.42], [-6.556, 9.62, -14.358], [-4.138, 11.946, -14.148], [-3.383, 7.278, -14.105], [-1.254, 9.389, -14.119], [1.606, 6.513, -14.082], [-0.42, 4.29, -14.137], [-3.093, 4.836, -13.022], [1.873, 4.138, -12.937], [-3.477, 9.846, -12.867], [-5.442, 7.39, -12.813], [-1.8, 7.796, -12.342], [-0.106, 5.987, -12.422], [-0.861, 2.767, -12.228], [0.162, 0.395, -11.798], [-6.069, 8.299, -10.584], [-3.017, 4.246, -10.442], [2.229, 4.147, -10.498], [-1.378, 8.343, -10.045], [1.969, 6.275, -8.978], [-6.192, 10.39, -8.925], [-2.124, 6.171, -8.782], [-6.264, 6.358, -8.827], [-0.004, 6.187, -7.226], [-4.194, 6.276, -7.192], [-4.178, 10.388, -7.245], [-0.035, 2.09, -7.358], [0.0, 8.311, -5.901], [-4.156, 8.311, -5.901], [0.0, 0.0, -5.901], [0.0, 4.156, -5.901], [-2.078, 8.311, -4.554], [-6.233, 8.311, -4.554], [2.078, 4.156, -4.554], [-2.078, 4.156, -4.554], [-2.078, 6.233, -2.951], [-6.233, 6.233, -2.951], [2.078, 2.078, -2.951], [2.078, 6.233, -2.951], [0.0, 6.233, -1.348], [-4.156, 6.233, -1.348], [-4.156, 10.389, -1.348], [0.0, 2.078, -1.348], [0.0, 8.311, 0.0], [-4.156, 8.311, 0.0], [0.0, 0.0, 0.0], [0.0, 4.156, 0.0], [-2.078, 8.311, 1.348], [-6.233, 8.311, 1.348], [2.078, 4.156, 1.348], [-2.078, 4.156, 1.348], [-2.078, 6.233, 2.951], [-6.233, 6.233, 2.951], [2.078, 2.078, 2.951], [2.078, 6.233, 2.951], [0.0, 6.233, 4.554], [-4.156, 6.233, 4.554], [-4.156, 10.389, 4.554], [0.0, 2.078, 4.554], [0.0, 8.311, 5.901], [-4.156, 8.311, 5.901], [0.0, 0.0, 5.901], [0.0, 4.156, 5.901], [-2.078, 8.249, 7.24], [-6.246, 8.471, 7.179], [2.083, 4.266, 7.351], [-2.075, 4.011, 7.265], [-6.324, 6.323, 8.567], [-2.043, 6.112, 8.809], [-6.12, 10.46, 8.926], [1.681, 6.276, 9.214], [-4.332, 6.343, 10.123], [0.034, 1.772, 10.456], [-3.891, 10.323, 10.553], [-1.246, 5.558, 11.331], [0.502, 3.927, 11.532], [-3.283, 7.472, 11.994], [-5.926, 10.066, 12.042], [-3.833, 12.208, 12.115], [-0.955, 9.416, 12.151], [1.511, 6.5, 12.181], [-3.375, 9.689, 13.128], [-0.086, 2.094, 13.16], [-0.832, 7.116, 13.178], [-2.756, 4.908, 13.196], [2.153, 4.134, 13.239], [-5.625, 7.765, 13.237], [-0.345, 4.569, 14.573], [1.673, 6.633, 14.661], [-1.007, 9.466, 14.682], [-3.838, 12.145, 14.69], [-3.21, 7.281, 14.708], [-5.896, 10.083, 14.719], [-0.01, 2.178, 15.889], [-3.492, 9.723, 15.917], [-0.747, 6.935, 15.917], [-2.745, 4.923, 15.937], [2.002, 4.174, 15.952], [-5.559, 7.684, 15.978], [-1.052, 9.396, 17.324], [-3.85, 12.183, 17.32], [1.694, 6.622, 17.318], [-3.118, 7.35, 17.344], [-5.92, 10.089, 17.333], [-0.372, 4.552, 17.287], [-2.796, 4.896, 18.667], [-5.579, 7.66, 18.669], [-0.037, 2.126, 18.667], [-0.718, 6.97, 18.664], [-3.476, 9.765, 18.667], [2.052, 4.212, 18.676], [-3.146, 7.333, 20.034], [-5.906, 10.097, 20.055], [-0.362, 4.56, 20.025], [-1.072, 9.395, 20.039], [-3.849, 12.167, 20.05], [1.702, 6.633, 20.037], [-0.737, 6.96, 21.367], [-3.513, 9.755, 21.399], [2.055, 4.197, 21.392], [-2.79, 4.915, 21.368], [-5.579, 7.681, 21.396], [-0.019, 2.12, 21.39], [-1.064, 9.413, 22.766], [-3.807, 12.2, 22.742], [1.726, 6.634, 22.753], [-3.162, 7.308, 22.733], [-5.921, 10.084, 22.782], [-0.388, 4.529, 22.724]]}}, {"contact_face": "(210)", "contact_strains_percent": [6.6, -4.7], "area_angstrom2": 69.1, "formula": "Al20As32In16Ir46Nb14", "electron_barrier_eV": 0.69, "hole_barrier_eV": 0.67, "interface_energy_J_per_m2": 1.11, "rough_electron_barriers_at_the_semiconductors_upper_and_lower_faces_from_the_field_in_its_middle_eV": [0.98, 0.41], "depth_of_the_deepest_atom_whose_bonding_differs_from_the_bulks_angstrom": 4.4, "k_mesh": [4, 4, 1], "largest_force_eV_per_angstrom": 0.089, "relaxation_settled": true, "thickest_mixed_layer_angstrom": 0.0, "contact_atoms": 60, "contact_atoms_over_3.6_angstrom_from_the_semiconductors": 32, "structure_from_the_learned_potential": {"lattice_angstrom": [[8.311, 0.0, 0.0], [0.0, 8.311, 0.0], [2.449, -0.333, 36.747]], "species": ["Nb", "Nb", "Ir", "Ir", "Ir", "Ir", "Ir", "Ir", "Nb", "Nb", "Ir", "Ir", "Ir", "Ir", "Ir", "Ir", "Al", "Al", "Al", "Al", "Al", "As", "As", "As", "As", "As", "In", "In", "In", "In", "As", "As", "As", "As", "Al", "Al", "Al", "Al", "As", "As", "As", "As", "In", "In", "In", "In", "As", "As", "As", "As", "Al", "Al", "Al", "Al", "As", "As", "As", "As", "In", "In", "In", "In", "As", "As", "As", "As", "Al", "Al", "Al", "Al", "As", "As", "As", "As", "In", "In", "In", "In", "As", "As", "Al", "As", "Al", "Al", "Ir", "Ir", "Ir", "Ir", "Ir", "Ir", "Nb", "Nb", "Ir", "Ir", "Ir", "Ir", "Ir", "Ir", "Nb", "Nb", "Ir", "Ir", "Ir", "Ir", "Nb", "Nb", "Ir", "Ir", "Ir", "Ir", "Ir", "Ir", "Nb", "Nb", "Ir", "Ir", "Ir", "Ir", "Ir", "Ir", "Nb", "Nb", "Ir", "Ir", "Ir", "Ir", "Ir", "Ir"], "cartesian_positions_angstrom": [[3.761, 5.257, -15.451], [7.954, 5.26, -15.437], [5.868, 1.119, -15.495], [1.711, 1.126, -15.482], [7.948, 7.796, -14.734], [3.791, 7.793, -14.706], [5.851, 3.644, -14.69], [1.692, 3.642, -14.648], [7.92, 1.939, -13.864], [3.818, 1.918, -13.852], [5.877, 6.101, -13.795], [1.715, 6.164, -13.789], [1.715, 0.41, -12.829], [5.917, 0.426, -12.83], [3.74, 4.364, -12.831], [8.024, 4.366, -12.779], [7.84, 6.87, -12.436], [3.91, 6.91, -12.429], [1.713, 2.802, -12.148], [5.835, 3.155, -12.146], [1.628, 5.33, -11.487], [7.97, 0.748, -11.267], [2.577, 8.252, -10.515], [5.115, 0.089, -10.507], [3.287, 3.947, -10.288], [7.299, 4.19, -10.308], [6.103, 6.22, -9.084], [6.179, 2.121, -8.937], [2.051, 2.029, -8.808], [2.04, 6.109, -8.781], [-0.116, 6.263, -7.303], [-0.058, 2.058, -7.262], [4.17, 6.228, -7.257], [4.159, 2.08, -7.211], [0.0, 0.0, -5.901], [0.0, 4.156, -5.901], [4.156, 8.311, -5.901], [4.156, 4.156, -5.901], [6.233, 0.0, -4.554], [6.233, 4.156, -4.554], [2.078, 0.0, -4.554], [2.078, 4.156, -4.554], [6.233, 6.233, -2.951], [6.233, 2.078, -2.951], [2.078, 6.233, -2.951], [2.078, 2.078, -2.951], [0.0, 6.233, -1.348], [0.0, 2.078, -1.348], [4.156, 6.233, -1.348], [4.156, 2.078, -1.348], [0.0, 0.0, 0.0], [0.0, 4.156, 0.0], [4.156, 8.311, 0.0], [4.156, 4.156, 0.0], [6.233, 0.0, 1.348], [6.233, 4.156, 1.348], [2.078, 0.0, 1.348], [2.078, 4.156, 1.348], [6.233, 6.233, 2.951], [6.233, 2.078, 2.951], [2.078, 6.233, 2.951], [2.078, 2.078, 2.951], [0.0, 6.233, 4.554], [0.0, 2.078, 4.554], [4.156, 6.233, 4.554], [4.156, 2.078, 4.554], [0.0, 0.0, 5.901], [0.0, 4.156, 5.901], [4.156, 8.311, 5.901], [4.156, 4.156, 5.901], [6.276, -0.01, 7.265], [6.294, 4.144, 7.26], [2.033, -0.015, 7.265], [2.015, 4.144, 7.259], [6.811, 2.078, 8.823], [1.504, 2.075, 8.822], [6.751, 6.226, 8.88], [1.556, 6.22, 8.882], [4.152, 5.788, 9.455], [4.152, 1.407, 10.162], [4.153, 3.841, 10.911], [8.305, 3.753, 11.011], [1.952, 8.057, 11.232], [6.35, 8.056, 11.231], [8.308, 6.303, 11.231], [6.183, 2.381, 11.521], [2.118, 2.383, 11.521], [4.147, 6.403, 11.776], [4.151, 0.635, 12.508], [8.306, 0.584, 12.562], [2.099, 4.875, 12.622], [6.206, 4.875, 12.622], [4.153, 3.153, 13.402], [-0.002, 3.106, 13.423], [2.102, 7.303, 13.56], [6.202, 7.304, 13.559], [-0.005, 5.676, 14.131], [4.154, 5.638, 14.34], [6.221, 1.524, 14.222], [2.082, 1.524, 14.221], [6.247, 4.011, 15.125], [2.062, 4.012, 15.122], [-0.002, 8.148, 15.161], [4.153, 8.169, 15.17], [6.222, 6.516, 16.086], [2.086, 6.516, 16.091], [-0.002, 2.357, 16.035], [4.154, 2.369, 16.02], [6.232, 0.727, 16.876], [2.079, 0.728, 16.874], [-0.002, 4.878, 16.843], [4.156, 4.856, 16.924], [6.245, 3.22, 17.756], [2.062, 3.221, 17.754], [0.0, 7.374, 17.77], [4.155, 7.379, 17.765], [6.233, 5.718, 18.644], [2.085, 5.715, 18.651], [0.002, 1.565, 18.634], [4.156, 1.577, 18.623], [6.23, 8.233, 19.468], [2.081, 8.235, 19.458], [-0.002, 4.081, 19.452], [4.161, 4.073, 19.506], [6.234, 2.432, 20.377], [2.078, 2.442, 20.349], [-0.002, 6.58, 20.375], [4.16, 6.598, 20.356]]}, "structure_relaxed_in_r2scan": {"lattice_angstrom": [[8.311, 0.0, 0.0], [0.0, 8.311, 0.0], [2.447, -0.31, 36.761]], "species": ["Nb", "Nb", "Ir", "Ir", "Ir", "Ir", "Ir", "Ir", "Nb", "Nb", "Ir", "Ir", "Ir", "Ir", "Ir", "Ir", "Al", "Al", "Al", "Al", "Al", "As", "As", "As", "As", "As", "In", "In", "In", "In", "As", "As", "As", "As", "Al", "Al", "Al", "Al", "As", "As", "As", "As", "In", "In", "In", "In", "As", "As", "As", "As", "Al", "Al", "Al", "Al", "As", "As", "As", "As", "In", "In", "In", "In", "As", "As", "As", "As", "Al", "Al", "Al", "Al", "As", "As", "As", "As", "In", "In", "In", "In", "As", "As", "Al", "As", "Al", "Al", "Ir", "Ir", "Ir", "Ir", "Ir", "Ir", "Nb", "Nb", "Ir", "Ir", "Ir", "Ir", "Ir", "Ir", "Nb", "Nb", "Ir", "Ir", "Ir", "Ir", "Nb", "Nb", "Ir", "Ir", "Ir", "Ir", "Ir", "Ir", "Nb", "Nb", "Ir", "Ir", "Ir", "Ir", "Ir", "Ir", "Nb", "Nb", "Ir", "Ir", "Ir", "Ir", "Ir", "Ir"], "cartesian_positions_angstrom": [[3.772, 5.272, -15.448], [7.948, 5.255, -15.445], [5.868, 1.134, -15.49], [1.706, 1.13, -15.476], [7.947, 7.801, -14.748], [3.785, 7.822, -14.691], [5.841, 3.652, -14.685], [1.688, 3.644, -14.685], [7.922, 1.952, -13.868], [3.818, 1.949, -13.883], [5.879, 6.121, -13.855], [1.715, 6.161, -13.81], [1.728, 0.424, -12.839], [5.905, 0.442, -12.838], [3.716, 4.365, -12.827], [8.035, 4.378, -12.781], [7.808, 6.864, -12.451], [3.934, 6.891, -12.446], [1.72, 2.834, -12.183], [5.817, 3.156, -12.171], [1.623, 5.366, -11.499], [7.987, 0.695, -11.271], [2.617, 8.268, -10.506], [5.144, 0.055, -10.493], [3.32, 4.018, -10.272], [7.255, 4.138, -10.314], [6.101, 6.198, -9.099], [6.18, 2.079, -8.938], [2.06, 2.063, -8.843], [2.036, 6.162, -8.778], [-0.131, 6.259, -7.306], [-0.044, 2.053, -7.274], [4.172, 6.225, -7.257], [4.153, 2.081, -7.224], [0.0, 0.0, -5.901], [0.0, 4.156, -5.901], [4.156, 8.311, -5.901], [4.156, 4.156, -5.901], [6.233, 0.0, -4.554], [6.233, 4.156, -4.554], [2.078, 0.0, -4.554], [2.078, 4.156, -4.554], [6.233, 6.233, -2.951], [6.233, 2.078, -2.951], [2.078, 6.233, -2.951], [2.078, 2.078, -2.951], [0.0, 6.233, -1.348], [0.0, 2.078, -1.348], [4.156, 6.233, -1.348], [4.156, 2.078, -1.348], [0.0, 0.0, 0.0], [0.0, 4.156, 0.0], [4.156, 8.311, 0.0], [4.156, 4.156, 0.0], [6.233, 0.0, 1.348], [6.233, 4.156, 1.348], [2.078, 0.0, 1.348], [2.078, 4.156, 1.348], [6.233, 6.233, 2.951], [6.233, 2.078, 2.951], [2.078, 6.233, 2.951], [2.078, 2.078, 2.951], [0.0, 6.233, 4.554], [0.0, 2.078, 4.554], [4.156, 6.233, 4.554], [4.156, 2.078, 4.554], [0.0, 0.0, 5.901], [0.0, 4.156, 5.901], [4.156, 8.311, 5.901], [4.156, 4.156, 5.901], [6.261, -0.03, 7.271], [6.294, 4.131, 7.249], [2.05, -0.031, 7.27], [2.017, 4.132, 7.248], [6.876, 2.066, 8.806], [1.435, 2.067, 8.803], [6.734, 6.196, 8.889], [1.578, 6.196, 8.89], [4.155, 5.814, 9.462], [4.156, 1.413, 10.181], [4.155, 3.869, 10.911], [8.312, 3.748, 10.975], [1.939, 8.045, 11.22], [6.369, 8.042, 11.22], [8.313, 6.299, 11.269], [6.181, 2.364, 11.564], [2.13, 2.362, 11.563], [4.153, 6.422, 11.8], [4.155, 0.669, 12.538], [8.308, 0.604, 12.57], [2.092, 4.877, 12.635], [6.218, 4.88, 12.632], [4.15, 3.16, 13.423], [-0.002, 3.111, 13.387], [2.084, 7.304, 13.55], [6.221, 7.307, 13.552], [-0.005, 5.669, 14.173], [4.154, 5.632, 14.34], [6.232, 1.524, 14.245], [2.074, 1.524, 14.243], [6.248, 4.014, 15.133], [2.06, 4.011, 15.133], [-0.0, 8.156, 15.162], [4.152, 8.184, 15.172], [6.219, 6.524, 16.081], [2.087, 6.522, 16.082], [-0.001, 2.369, 16.017], [4.15, 2.371, 16.035], [6.23, 0.728, 16.882], [2.077, 0.73, 16.876], [-0.006, 4.882, 16.866], [4.16, 4.873, 16.914], [6.235, 3.234, 17.764], [2.07, 3.239, 17.769], [-0.001, 7.392, 17.76], [4.154, 7.395, 17.766], [6.231, 5.741, 18.636], [2.08, 5.744, 18.643], [-0.002, 1.592, 18.623], [4.158, 1.59, 18.632], [6.24, 8.25, 19.479], [2.068, 8.26, 19.462], [-0.001, 4.099, 19.461], [4.158, 4.092, 19.478], [6.234, 2.469, 20.371], [2.069, 2.466, 20.369], [0.0, 6.614, 20.363], [4.152, 6.614, 20.358]]}}], "notes_on_the_results": {"notes": ["the chemical potentials given are in the middle of the range that the two crystals allow; the search could add or remove atoms at those, as if from a reservoir, and the interface energy includes what that gained; had the two crystals been their only source, with pure elements left over, the same cells would give about 2.3 J/m², or less if those elements reacted in turn"]}, "run_times": ["structure search with the learned potential PET-MAD, 6 runs (128 to 195 atoms): 502 to 883 s each on 16 vCPUs (AMD EPYC).", "r²SCAN relaxation in our DFT code (195 atoms): 164 s on 60 vCPUs (AMD EPYC).", "r²SCAN single point in our DFT code (195 atoms): 320 s on 60 vCPUs (AMD EPYC).", "r²SCAN relaxation in our DFT code, 2 runs (128 to 140 atoms): 108 to 471 s each on 16 vCPUs (AMD EPYC).", "r²SCAN single point in our DFT code, 2 runs (128 to 140 atoms): 164 to 188 s each on 16 vCPUs (AMD EPYC, Intel Xeon)."]}